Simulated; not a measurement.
{"formula": "CeTeSe", "space_group": "Immm", "property": "magnetic ground state among collinear orders", "method": {"name": "r²SCAN+rVV10", "program": "dft", "known_error": "On compounds of Ce, Yb and the actinides in our tests, it told rightly whether a magnet has a net moment or is an antiferromagnet in 29 of 41, and gave moments to 30 of 43 that have no magnetic order. Its competing phases and elements may have used any of our builds. Put on one zero, their energies agreed within 0.13 meV per atom in nine of ten, but about one magnetic run in fifty ended in another state."}, "notes": ["The moments are spins alone, and a site's is that within a sphere whose radius is about 0.4 of its atom's shortest bond.", "The polarisation is averaged over about 0.1 eV.", "r²SCAN leaves the 4f electron of trivalent Ce at the Fermi level, which can make an insulator a metal. A partly filled 4f shell has several states in r²SCAN, and a calculation can end in one that is up to 0.1 eV per atom above the lowest.", "r²SCAN+rVV10 can give a metal moments that are too large, or that the real one lacks, and can choose the wrong order.", "The moment on Ce is the spin alone, without the orbital moment, which opposes the spin and is usually larger."], "caution": "Some of these results are doubtful; see the notes after them.", "values": {"magnetic_order": "ferromagnetic", "kind_of_order_is_decided_in_this_method": false, "net_moment_μB_per_formula_unit": 0.78, "magnetisation_T": 0.1, "site_moments_μB": {"Ce": 0.82, "Te": -0.03, "Se": -0.03}, "spin_polarisation_at_fermi_level_percent": 94, "with_spin_orbit": {"sizes_of_spin_moments_μB": {"Ce": 0.84}, "net_spin_moment_μB_per_formula_unit": 0.9}, "without_it_on_the_same_k_points": {"sizes_of_spin_moments_μB": {"Ce": 0.86}, "net_spin_moment_μB_per_formula_unit": 0.92}, "list_of_orders_from_another_structure_or_filling": [{"order": "spins opposed in all of the Ce–Ce pairs at 4.15 Å, all at 4.32 Å and all at 5.90 Å", "energy_meV_per_magnetic_atom": -46}, {"order": "spins opposed in none of the Ce–Ce pairs at 4.15 Å, all at 4.32 Å and all at 5.90 Å", "energy_meV_per_magnetic_atom": -46}, {"order": "spins opposed in none of the Ce–Ce pairs at 4.15 Å, half at 4.32 Å and all at 5.90 Å", "energy_meV_per_magnetic_atom": -32}, {"order": "spins opposed in none of the Ce–Ce pairs at 4.15 Å, all at 4.32 Å and none at 5.90 Å", "energy_meV_per_magnetic_atom": -30}, {"order": "parallel spins", "energy_meV_per_magnetic_atom": 0}]}, "structure": {"cell": {"a": 4.316, "b": 5.894, "c": 13.888}, "sites": [["Ce", "4i", 0, 0, 0.3488], ["Te", "4g", 0, 0.2495, 0], ["Se", "4j", 0.5, 0, 0.2098]], "relaxed_in": "r²SCAN+rVV10", "starting_structure": "a calculated one, made by putting other elements into a structure from the Materials Project or the Crystallography Open Database and relaxing it with the learned potential PET-OMat"}, "ground_state": {"method": "r²SCAN+rVV10", "program": "dft", "energy_above_hull_meV_per_atom": 0}, "notes_on_the_results": {"notes": ["The values with spin–orbit coupling rest on a further run, with no atom moved and the spins started along c. All the others leave it out. A small change in Ce's spin doesn't show that the coupling matters little. ", "By their coarse meshes of k-points, the list's energies can be several meV off.", "The magnetic order is undecided, since an order that lay near or below parallel spins in rougher runs has no final run on this structure. The values are for the lowest that has one. The pairs that Se bridges at over 140° are Ce–Se–Ce at 5.89 Å (149°).", "This is the lowest state found from 14 collinear starts. The list's distances and energies, per Ce, are from rougher runs with fewer k-points, on the structure to which parallel spins first relaxed. With the full k-points, the best other state (spins opposed in all of the pairs at 4.15 Å, none at 4.32 Å and none at 5.90 Å) lies 6.4 meV per Ce higher. The list leaves out further states, from −29 up.", "Parallel spins gain 44 meV per Ce by a distortion that changes the crystal's symmetry, to which an opposed order led. Much of that gain may come from another filling of the f orbitals, and not from the atoms' moves.", "Another order, which lay 1.3 meV per Ce below parallel spins in the rougher runs, has no final run on this state's structure. So their lead may be smaller.", "The list is from before parallel spins gained 44 meV per Ce, so its differences hold much of that gain, and aren't couplings of the spins."]}}